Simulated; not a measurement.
{"formula": "Lu0.875Gd0.125TaO4", "space_group": "P2/c", "property": "random alloy", "of": {"alloy": "Lu1-xGdxTaO4", "x": 0.125}, "method": {"name": "r²SCAN on a special quasirandom cell of 96 atoms, at 0 K and without the entropy of mixing; the gap is HSE06's without spin–orbit coupling, from that cell's highest filled level to its lowest empty one", "program": "The DFT code, and icet 4.0 for the arrangement"}, "notes": ["The gap is that of one small arrangement, whose outermost levels may lie on a few atoms, so it can differ in a larger cell.", "In our tests two codes' mixing energies differed by up to 1.3 meV per atom, which here would be 0.07 eV in the interaction parameter.", "r²SCAN can choose the wrong magnetic order for an end member, or give one to a crystal that really has none.", "The cell holds only 2 Gd atoms, so it is a rough stand-in for a random alloy.", "The distances are means over each shared site's 8 nearest atoms.", "The formation energy is relative to ferromagnetic hcp Gd, hcp Lu (ferromagnetic in r²SCAN, unlike the real metal; the moments lower that metal by about 25 meV per Lu atom), bcc Ta and O₂ molecules."], "values": {"band_gap_eV": 5.77, "mixing_energy_meV_per_atom": 1.3, "interaction_parameter_eV_per_shared_site": 0.073, "formation_energy_eV_per_atom": -3.522, "net_spin_moment_μB_per_atom": 0.0, "mean_sizes_of_spin_moments_in_atomic_spheres_μB": {"Gd": 6.86}, "density_g_per_cm3": 9.65, "volume_Å3_per_atom": 11.98, "volume_above_vegards_law_percent": 0.0, "mean_nearest_neighbour_distances_Å": {"Lu–O": 2.34, "Gd–O": 2.39}}, "structure": {"cell": {"a": 5.067, "b": 5.436, "c": 5.249, "beta": 96.14}, "sites": [[{"Lu": 0.875, "Gd": 0.125}, "2e", 0, 0.2314, 0.25], ["Ta", "2f", 0.5, 0.6961, 0.25], ["O", "4g", 0.2483, 0.0836, 0.5962], ["O", "4g", 0.2674, 0.4334, -0.0021]], "relaxed_in": "r²SCAN", "starting_structure": "one between the relaxed LuTaO4 and GdTaO4, both begun in the structure of LuTaO4, which is a calculated one from the Materials Project"}, "ground_state": {"method": "r²SCAN", "program": "dft", "energy_above_hull_meV_per_atom": 1}, "notes_on_the_results": {"notes": ["The cell's spins were started in the antiferromagnetic order that was found for GdTaO4. No other start was tried, so a lower state may exist, and a real alloy's spins may be disordered. The mixing energy is taken from each end member's own lowest state, which for LuTaO4 has no moments.", "The structure is the supercell's average, in LuTaO4's symmetry, and the atoms lie up to 0.06 Å from its sites. A learned potential took the relaxation's first steps, and DFT finished it."], "on_the_method": {"known_error": "In our tests on 35 oxides of early transition metals to which it gave over 4 eV, HSE06's gap was always wider than the measured one, mostly an edge of absorption, by 1.0 eV on average."}}, "run_times": {"this_property": ["r²SCAN single point, 3 runs (12 atoms): from 7 s (48 k-points) to 14 s (280 k-points) on 4 vCPUs (Intel Xeon), summing to 33 s.", "r²SCAN relaxation (12 atoms, 72 k-points, 7 steps): 12 s on 4 vCPUs (Intel Xeon 6975P-C).", "r²SCAN single point with band energies, 4 runs (12 atoms, 72 k-points): from 8 s (bands at 30 k-points) to 22 s (bands at 148 k-points) on 4 vCPUs, summing to 59 s.", "r²SCAN+SOC single point with band energies (12 atoms, 48 k-points, bands at 16 k-points): 20 s on 4 vCPUs (Intel Xeon 6975P-C).", "r²SCAN+SOC single point with band energies (12 atoms, 48 k-points, with a search for the band edges over many further k-points): 11 s on 16 vCPUs (Intel Xeon).", "The learned potential PET-OMat, first guess at the structure, which DFT may not use (12 atoms): 11 s on 4 vCPUs (Intel Xeon).", "r²SCAN single point, 13 runs (spin-polarised): from 8 s (12 atoms, 36 k-points, light settings) to 17 s (12 atoms, 60 k-points) on 4 vCPUs (AMD EPYC), summing to 2.7 min.", "r²SCAN single point, 7 runs (spin-polarised): from 8 s (24 atoms, 20 k-points, light settings) to 6.8 min (96 atoms, 48 k-points) on 16 vCPUs (AMD EPYC), summing to 7.9 min.", "r²SCAN relaxation, 2 runs (spin-polarised): 11 s (12 atoms, 60 k-points, 6 steps) and 4.4 min (96 atoms, 12 k-points, 7 steps) on 16 vCPUs (AMD EPYC).", "r²SCAN single point with band energies, 6 runs (spin-polarised): from 16 s (12 atoms, 280 k-points, bands at 15 k-points) to 9.2 min (96 atoms, 48 k-points, bands at 37 k-points) on 16 vCPUs (AMD EPYC), summing to 26 min.", "The learned potential PET-OMat, relaxations of the shaken end members, with the choice of their supercell (96 atoms): 56 s on 4 vCPUs (Intel Xeon).", "icet and the learned potential PET-OMat, search for a special quasirandom structure, and its relaxation to start DFT from (96 atoms): 60 s on 4 vCPUs (Intel Xeon).", "HSE06 single point with band energies (96 atoms, 8 k-points, bands at 2 k-points, spin-polarised): 8.2 min on 32 vCPUs (AMD EPYC).", "Together these used 15 vCPU-hours.", "Of these, the runs added for a random alloy's supercell (methods run: r²SCAN, a learned potential, HSE06) used 15 vCPU-hours.", "A calculation may also rest on runs that weren't added for it.", "Its runs, timed or not, include those on its pure end members."]}}